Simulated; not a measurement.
{"formula": "Cu2MgGeSe4", "space_group": "I-42m", "property": "band gap", "method": {"name": "HSE06, without phonons or spin–orbit coupling, but for the values that name the coupling", "program": "dft", "known_error": "In our tests on 80 compounds of Cu or Ag, HSE06 missed the measured gap by 0.35 eV on average, and was usually too narrow."}, "values": {"band_gap_eV": 1.22, "gap_type": "direct", "valence_top_at": "Γ", "conduction_bottom_at": "Γ", "least_direct_gap_eV": 1.22, "band_gap_with_spin_orbit_eV": 1.18}, "structure": {"cell": {"a": 5.719, "c": 11.061}, "sites": [["Cu", "4d", 0, 0.5, 0.25], ["Mg", "2a", 0, 0, 0], ["Ge", "2b", 0, 0, 0.5], ["Se", "8i", 0.2357, 0.2357, 0.3678]], "relaxed_in": "r²SCAN", "starting_structure": "a calculated one, made by putting other elements into a structure from the Materials Project or the Crystallography Open Database and relaxing it with the learned potential PET-OMat"}, "ground_state": {"method": "r²SCAN", "program": "dft", "energy_above_hull_meV_per_atom": 18, "band_gap_eV": 0.46, "magnetic_order": "none"}, "notes_on_the_results": {"notes": ["The gap with spin–orbit coupling is HSE06's, less the 0.04 eV that the coupling takes from the gap in r²SCAN on this structure."]}, "run_times": {"this_property": ["HSE06 single point with band energies (8 atoms, 75 k-points, bands at 1 k-point): 41 s on 16 vCPUs (AMD EPYC).", "r²SCAN+SOC single point with band energies (8 atoms, 75 k-points, with a search for the band edges): 55 s on 16 vCPUs (AMD EPYC).", "Together these used 26 vCPU-minutes.", "Of these, the runs added for a study of the band edges with spin–orbit coupling used 15 vCPU-minutes."]}}